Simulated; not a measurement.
{"formula": "C24H16N2", "space_group": "Cm", "property": "orbital make-up of the electronic states", "method": {"name": "r²SCAN+rVV10, with Löwdin's projections of the states", "program": "our DFT code", "known_error": "In our tests on 61 crystals, our DFT code and VASP agreed within 0.05 eV on a centre and 1 point on a share nine times in ten, but another choice of orbitals often changes a share by 10 to 60% of itself, and typically moves a centre by 0.1 eV, or by 0.3 for an early metal's d and 0.7 for a metal's p."}, "notes": ["Our DFT code projects the states on free atoms' orbitals, made orthogonal by Löwdin's method, and our own script averages over energy, so counts and shares are approximate.", "A shell's centre is the mean energy of the middle 80% of its filled states, over all its element's atoms, and its marks are the means around their 10% and 90% points. Its count includes its share of the bonds, so a formally empty shell has one too.", "What a shell has below the lowest energy that is counted, as in the 2s bands of N, O and F, is left out, so its count can be short.", "Energies are from the valence-band top, and states are counted down to −12 eV. A shell may have gaps between its marks, so its centre is a mean and needn't be a level. Weight in a distant band can pull a mark far out, and the centre too.", "The shares of the highest filled and the lowest empty state are means over any states that are degenerate with them. Those within 0.3 eV can differ, since a flatter band nearby can outweigh that state.", "The rest of the states lies in shells that aren't named, such as most elements' outer s, or in no orbital, as between the atoms.", "The remaining notes are on the crystal's structure and ground state.", "In a crystal of molecules, the gap in r²SCAN+rVV10 was typically 35 to 45% narrower than by G₀W₀ in our tests."], "structure": {"cell": {"a": 8.63, "b": 24.317, "c": 3.8, "beta": 103.31}, "sites": [["C", "2a", 0, 0, 0], ["C", "2a", 0.2946, 0, 0.8251], ["C", "4b", 0.0171, 0.3322, 0.874], ["C", "4b", 0.0636, 0.4201, 0.1904], ["C", "4b", 0.0732, 0.0495, 0.9565], ["C", "4b", 0.1794, 0.3192, 0.0114], ["C", "4b", 0.2206, 0.4063, 0.3192], ["C", "4b", 0.2218, 0.0501, 0.8691], ["C", "4b", 0.2525, 0.1893, 0.5461], ["C", "4b", 0.2798, 0.3557, 0.2271], ["C", "4b", 0.2935, 0.1037, 0.8116], ["C", "4b", 0.4089, 0.2045, 0.659], ["C", "4b", 0.458, 0.1157, 0.9578], ["H", "2a", 0.4062, 0, 0.7404], ["H", "2a", 0.8856, 0, 0.0729], ["H", "4b", 0.0183, 0.4581, 0.2739], ["H", "4b", 0.0182, 0.0883, 0.9957], ["H", "4b", 0.1663, 0.217, 0.3825], ["H", "4b", 0.2232, 0.2798, 0.941], ["H", "4b", 0.2996, 0.4341, 0.4993], ["H", "4b", 0.4048, 0.3462, 0.3336], ["H", "4b", 0.449, 0.2444, 0.588], ["N", "4b", 0.1947, 0.1401, 0.6195]], "relaxed_in": "r²SCAN+rVV10", "starting_structure": "a measured one from the Crystallography Open Database"}, "values": {"filled_shells": {"C 2p": {"electrons_per_atom": 2.8, "centre_eV": -4.74, "lower_mark_eV": -9.5, "upper_mark_eV": -0.9}, "H 1s": {"electrons_per_atom": 0.7, "centre_eV": -5.77, "lower_mark_eV": -9.8, "upper_mark_eV": -3.0}, "N 2p": {"electrons_per_atom": 3.6, "centre_eV": -3.28, "lower_mark_eV": -9.2, "upper_mark_eV": -0.6}}, "shares_within_0.3_eV_of_the_valence_band_top_percent": {"C 2p": 92, "N 2p": 6, "the rest": 1}, "shares_within_0.3_eV_of_the_conduction_band_bottom_percent": {"C 2p": 85, "N 2p": 11, "the rest": 4}, "shares_of_the_highest_filled_state_percent": {"C 2p": 92, "N 2p": 7, "the rest": 1}, "shares_of_the_lowest_empty_state_percent": {"C 2p": 82, "N 2p": 13, "H 1s": 1, "the rest": 5}}, "ground_state": {"method": "r²SCAN+rVV10", "program": "our DFT code", "energy_above_hull_meV_per_atom": 182, "magnetic_order": "none"}, "run_times": {"this_property": ["Our DFT code, r²SCAN+rVV10 single point with density of states (42 atoms, 7×7×7 k-mesh, 15×15×15 k-mesh for the density of states): 15 min on 16 vCPUs (Intel Xeon)."]}}